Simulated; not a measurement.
{"formula": "La6Bi2Te3Se", "space_group": "C2/m", "property": "orbital make-up of the electronic states", "method": {"name": "r²SCAN+rVV10, with Löwdin's projections of the states", "program": "our DFT code", "known_error": "In our tests on 61 crystals, our DFT code and VASP agreed within 0.05 eV on a centre and 1 point on a share nine times in ten, but another choice of orbitals often changes a share by 10 to 60% of itself, and typically moves a centre by 0.1 eV, or by 0.3 for an early metal's d and 0.7 for a metal's p."}, "notes": ["Our DFT code projects the states on free atoms' orbitals, made orthogonal by Löwdin's method, and our own script averages over energy, so counts and shares are approximate.", "A shell's centre is the mean energy of the middle 80% of its filled states, over all its element's atoms, and its marks are the means around their 10% and 90% points. Its count includes its share of the bonds, so a formally empty shell has one too.", "Energies are from the Fermi level, and states are counted down to −12 eV, or −17 for La 5d, Bi 6s, Bi 6p, Te 5s, Te 5p and Se 4p. A shell may have gaps between its marks, so its centre is a mean and needn't be a level. Weight in a distant band can pull a mark far out, and the centre too.", "Densities of states are of both spins, and are converged to about 5%, except beside narrow peaks and in dips. Those at the Fermi level are averaged over about 0.1 eV, so beside a steep edge they take in its tail.", "The rest of the states lies in shells that aren't named, such as most elements' outer s, or in no orbital, as between the atoms. Most metals' empty p shells aren't projected on, so their neighbours' counts and shares take in part of that weight.", "The d shell of La is wide enough to take in part of the neighbours' states, so its weight in the filled states and at the Fermi level can be too high.", "The f shell of La is empty in the free atom, so its count is mixed in from other states, and its weight in the filled states and at the Fermi level depends much on the projection.", "These states are calculated without spin–orbit coupling, which would split Bi 6p, Se 4p and Te 5p."], "values": {"filled_shells": {"La 5d": {"electrons_per_atom": 2.1, "centre_eV": null, "lower_mark_eV": null, "upper_mark_eV": -0.4}, "La 4f": {"electrons_per_atom": 0.2, "centre_eV": -1.99, "lower_mark_eV": -4.3, "upper_mark_eV": -0.2}, "Bi 6s": {"electrons_per_atom": 1.5, "centre_eV": -10.94, "lower_mark_eV": -11.0, "upper_mark_eV": -10.9}, "Bi 6p": {"electrons_per_atom": 3.6, "centre_eV": -2.4, "lower_mark_eV": -3.4, "upper_mark_eV": -1.9}, "Te 5s": {"electrons_per_atom": 1.6, "centre_eV": -12.16, "lower_mark_eV": -12.3, "upper_mark_eV": -11.9}, "Te 5p": {"electrons_per_atom": 4.4, "centre_eV": -3.91, "lower_mark_eV": -4.7, "upper_mark_eV": -2.9}, "Se 4p": {"electrons_per_atom": 4.5, "centre_eV": -4.46, "lower_mark_eV": -5.0, "upper_mark_eV": -3.7}}, "states_at_the_fermi_level_per_eV_per_atom": 0.43, "mean_states_per_eV_per_atom_in_ranges_from_the_fermi_level": {"−1.5 to 0 eV": 0.22, "−0.3 to 0 eV": 0.4, "0 to 0.3 eV": 0.6, "0 to 1.5 eV": 2.43}, "shares_at_the_fermi_level_percent": {"La 5d": 72, "La 4f": 16, "Te 5p": 3, "Bi 6p": 3, "Se 4p": 1, "the rest": 5}, "states_at_the_fermi_level_per_eV_per_atom_of_its_element": {"La 5d": 0.62, "La 4f": 0.13, "Bi 6s": 0.003, "Bi 6p": 0.075, "Te 5s": 0.003, "Te 5p": 0.054, "Se 4p": 0.038}}, "structure": {"cell": {"a": 19.927, "b": 4.564, "c": 9.142, "beta": 103.47}, "sites": [["La", "4i", 0.1573, 0, 0.5782], ["La", "4i", 0.1664, 0, 0.0831], ["La", "4i", 0.4983, 0, 0.729], ["Bi", "4i", 0.3344, 0, 0.1674], ["Te", "2a", 0, 0, 0], ["Te", "4i", 0.3294, 0, 0.6644], ["Se", "2c", 0, 0, 0.5]], "relaxed_in": "r²SCAN+rVV10", "starting_structure": "a calculated one from the Alexandria database"}, "ground_state": {"method": "r²SCAN+rVV10", "program": "our DFT code", "energy_above_hull_meV_per_atom": 18, "magnetic_order": "none"}, "notes_on_the_results": {"notes": ["Part of La 5d lies far down, among the s bands, which pull its lower mark down to −8.1 eV, and can pull its centre too, which comes out at −2.87 eV, so neither is given as a value.", "Within 1.5 eV of the Fermi level the density of states, per eV and atom and averaged over about 0.1 eV, is highest (10.39) at the upper end of that range. Within 1.5 eV of the Fermi level it is lowest (0.016) at −1.35 eV."]}, "run_times": {"this_property": ["Our DFT code, r²SCAN+rVV10 single point with density of states (12 atoms, 256 k-points, 1,800-point k-mesh for the density of states): 2.9 min on 16 vCPUs (AMD EPYC)."]}}